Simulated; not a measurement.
{"formula": "Sr2MnMoO6", "space_group": "I4/m", "property": "magnetic ordering temperature, exchange couplings and magnons", "method": {"name": "r²SCAN+U (U = 1.7 eV on Mn and 2.7 eV on Mo) fit to collinear orders' energies, with a classical Monte Carlo", "program": "The DFT code and UppASD 6.0.2", "known_error": "On oxides and fluorides with a U it was mostly too low, and came within a quarter of the measured ordering temperature for 7 of 9 in our first test but only 1 of 11 in a second, where it gave 0.1 to 2 times the measured one, and it was far too high for a ferromagnetic iodide."}, "notes": ["These values belong to the calculated collinear order, which may well not be the real one, and another order would have others.", "The couplings are from the energies of collinear orders, with the relaxed crystal held. 16 runs were made, in cells of up to 20 atoms. The k-meshes have 72 to 144 points.", "The model leaves out anisotropy, which can hold a collinear order against a small gain.", "The Curie–Weiss temperature is much rougher than an ordering temperature, and can have the wrong sign where couplings compete.", "A coupling's neighbours are the number of such pairs that an atom of its first site has, on average.", "With a U the couplings and magnons may still be too strong. Classical spins order too low, which can hide that in the temperature.", "The remaining notes are on the crystal's structure and ground state.", "The gap in r²SCAN+U may be too narrow, but a U on Mo or W can also open a gap in a crystal that is really a metal.", "r²SCAN+U can choose the wrong magnetic order, or give one to a crystal that really has none."], "caution": "Some of these results are doubtful; see the notes after them.", "structure": {"cell": {"a": 5.489, "c": 8.206}, "sites": [["Sr", "4d", 0, 0.5, 0.25], ["Mn", "2a", 0, 0, 0], ["Mo", "2b", 0, 0, 0.5], ["O", "4e", 0, 0, 0.2695], ["O", "8h", 0.2008, 0.2904, 0]], "relaxed_in": "r²SCAN+U (U = 1.7 eV on Mn and 2.7 eV on Mo)", "starting_structure": "a calculated one from the Materials Project"}, "values": {"neel_temperature_K": null, "mean_field_temperature_K": null, "curie_weiss_temperature_K": 18, "model_keeps_the_order": false, "magnon_bandwidth_meV": null, "mean_spins_with_what_they_induce_μB": {"Mn": 4.0, "Mo": 1.0}, "chief_couplings": [{"pair": "Mn–Mo", "distance_Å": 3.88, "neighbours": 4, "spins": "half opposed", "J_meV": 0.18}, {"pair": "Mn–Mo", "distance_Å": 4.1, "neighbours": 2, "spins": "parallel", "J_meV": 2.4}, {"pair": "Mn–Mn", "distance_Å": 5.49, "neighbours": 4, "spins": "opposed", "J_meV": 1.2}, {"pair": "Mn–Mn", "distance_Å": 5.65, "neighbours": 8, "spins": "half opposed", "J_meV": -0.6}, {"pair": "Mn–Mn", "distance_Å": 7.76, "neighbours": 4, "spins": "parallel", "J_meV": 1.0}, {"pair": "Mo–Mo", "distance_Å": 5.49, "neighbours": 4, "spins": "opposed", "J_meV": -8.7}, {"pair": "Mo–Mo", "distance_Å": 7.76, "neighbours": 4, "spins": "parallel", "J_meV": 1.1}]}, "ground_state": {"method": "r²SCAN+U", "program": "dft", "energy_above_hull_meV_per_atom": 21, "magnetic_order": "antiferromagnetic"}, "notes_on_the_results": {"notes": ["They are fitted to E = −Σ J e·e over pairs of unit vectors, so a positive J favours parallel spins. There are 9 couplings, out to 7.8 Å, which take in those of longer bonds. Of the couplings, 2 are too small to tell from none, and taken as none. The fit misses the energies by 0.37 meV per spin, where those energies span 21 meV per spin. With only 7 of the couplings it misses by 1.1, so the others may be standing in for something else, and the results are rough.", "All of one atom's couplings add up to: Mn +4.13, Mo +43.8 meV. In such a sum each counts as positive where it favours this order. In the model, parallel spins lie 16 meV per spin above this order, with the structure held.", "Cooled in UppASD, the model ends in a spiral or canted state, 1.7 meV per spin below this order. That gain is 12.4% of the cooled state's energy. In that state the Mn–Mo pairs at 4.10 Å that are parallel in this order have a mean cosine of +0.37, and the Mn–Mn pairs at 5.49 Å that are opposed in this order have a mean cosine of +0.79.", "In a classical Monte Carlo (UppASD) the cooled state orders at 70 K, against 153 K in mean field. Since that state isn't the collinear order that was calculated, neither of its temperatures is given as a value.", "With the same couplings, quantum spins that all had one S would have mean-field and Curie–Weiss temperatures (S + 1)/S times as large as these classical ones. But the model's moments differ in size, and if the real spins do too, no such factor holds.", "The remaining notes are on the crystal's structure and ground state.", "Started from a learned potential's guess instead, DFT relaxes the crystal into another form, with space group I4/m and 12.82 Å³ per atom, which is 17 meV per atom lower.", "The crystal lies 21 meV per atom above another structure of this formula, a measured one (COD 1532956) in space group P2_1/c."]}, "run_times": {"this_property": ["r²SCAN+U single point, 9 runs (20 atoms, spin-polarised): from 8 s (72 k-points) to 21 s (90 k-points) on 16 vCPUs (AMD EPYC), summing to 2.0 min.", "r²SCAN+U single point, 7 runs (spin-polarised): from 14 s (10 atoms, 144 k-points) to 43 s (20 atoms, 72 k-points) on 4 vCPUs, summing to 2.9 min.", "UppASD, classical Heisenberg Monte Carlo temperature scan with the model's ground state (4 spins and 36 couplings per cell, supercells of some thousands of spins): 30 s on 16 vCPUs (Intel Xeon).", "Together these used 52 vCPU-minutes."]}}